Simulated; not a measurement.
{"material": "Hf0.5Zr0.5O2 with Be on 3.12% of the cation sites and compensating vacancies on 1.56% of the O sites, as a (001) film at 0% biaxial strain", "wanted": "its permittivity, stiffness and piezoelectric constants", "series": ["Hf0.5Zr0.5O2 with 1 X on cation sites and 1 anion vacancy, in a cell of 32 formula units, as a (001) film at 0% strain: the element X changes", "Fluorite oxides with 1 Be on cation sites and 1 anion vacancy, in a cell of 32 formula units, as a (001) film at 0% strain: the host changes", "Hf0.5Zr0.5O2 with 1 Be on cation sites and 1 anion vacancy, in a cell of 32 formula units, as a (001) film: the strain changes"], "method": "Plane-wave PAW DFT in our DFT code, at 0 K, in a neutral periodic cell of 32 formula units, Zr16Hf15BeO63, with a smooth cutoff centred at 570 eV (510 in HSE06). Structures were searched with the learned potential PET-MAD, and relaxed on the forces of r²SCAN+rVV10. The cations are in one fixed quasi-random arrangement. Vacancies and guest anions are on the lowest sites that a search of each stress-free phase found. The search for the tetragonal phase leans against forms in which Hf and Zr lose their eighth bond, so such a form can lie lower. The film is a bulk cell with no surfaces, whose plane is held at this strain from the same composition's stress-free polar phase (positive is tensile). It can stretch and shear out of that plane. The other phases are clamped to that plane, each in the lowest of the orientations that fit it best. One that wasn't found may last in an orientation that fits less well. Values in r²SCAN, PBEsol and LDA are each relaxed again in that functional, on its own lattice. Gaps are between the last filled and the first empty level on four k-points that include Γ, after a search for lower electronic states, and HSE06's are on the r²SCAN+rVV10 structures. Optical permittivities and Born charges are by perturbation theory, on k-points that our DFT code refines. The ions' harmonic response, the stiffness and the Berry phases are by finite differences on the k-point (¼, ¼, ¼).", "definitions": "Permittivities are relative and at fixed strain, stiffnesses are at fixed field, and piezoelectric constants are the proper ones. All are those of one domain, with no part from moving walls, hopping defects or a change of phase. Axes 1, 2 and 3 are x, y and z, which lie along or near each cell's a, b and c. In the polar phase a is the long axis, and c points along the polarisation as counted from the fluorite structure. The tetragonal phase has a cell like the fluorite's, and its fourfold axis is that of its largest shift, which is usually a. d33f is along the normal of the film, with the plane across it clamped. A mean is a third of the trace. Stiffnesses are the slopes of the stress in the strained state, and C13 is that of σ3. The effective polar frequency is that at which one vibration with all the Born charges' strength would give the ions' part of the permittivity. The shifts are means along axis 3, for a field or a strain along it, and linearity is tested only there. Coordinations are Hoppe's effective ones.", "known_errors": ["Mean errors of r²SCAN+rVV10 against measurements at room temperature, with marks that were set beforehand: monoclinic and polar fluorites' static permittivity, 17% on 4 values (mark 25%); bulk yttria-stabilised zirconia's static permittivity, 21% on 4 values (mark 20%) and 44% on 1 change with doping, which misses; doped tetragonal and cubic films' static permittivity, 41% on 6 values (mark 25%), which misses; yttria-stabilised zirconia's optical permittivity, 9% on 1 value (mark 10%).", "For HfO2 and its alloys alone, the sizes were off by these amounts: static permittivity −31 to +145% (8 values).", "For ZrO2 and its alloys alone, the sizes were off by these amounts: static permittivity −11 to +27% (6 values); optical permittivity +9% (1 value).", "Laboratories differ by up to about half on these permittivities. Stiffnesses, piezoelectric constants, strained films and uncompensated vacancies weren't checked against measurements.", "Against denser k-meshes, in one or two doped cells, the semilocal permittivities, stiffnesses and e33 moved by 0.2% at most, and the shears' e by under 2%, but the one k-point splits tetragonal HfO2's two equal principal values by up to 6%.", "In 16 polar cells VASP, along our DFT code's patterns of shifts, differed on average by 2.9% in the ions' part of ε33, 3.7% in e33 and 0.6% in C33.", "In 3 doped hafnias, the standard deviation between two or three quasi-random arrangements was 0 to 2% in the monoclinic phase's mean static permittivity, 1 to 5% in the polar one's, 18 to 39% in the tetragonal one's and 7 to 43% in e33.", "In 5 doped zirconias, the standard deviation between two or three quasi-random arrangements was 0 to 1% in the monoclinic phase's mean static permittivity, 1 to 10% in the polar one's, 2 to 7% in the tetragonal one's and 3 to 32% in e33."], "doubts": ["Some of these results are doubtful; see the notes after them."], "phases": {"polar orthorhombic (Pca2₁)": {"mean_static_permittivity": {"r²SCAN+rVV10": 22.6, "r²SCAN": 23.3, "PBEsol": 23.9, "LDA": 22.5}, "static_permittivity_normal_to_the_film": {"r²SCAN+rVV10": 24.1, "r²SCAN": 24.9, "PBEsol": 25.0, "LDA": 23.7}, "static_permittivity_11_22_33": {"r²SCAN+rVV10": [19.4, 24.1, 24.1], "r²SCAN": [19.9, 25.1, 24.9], "PBEsol": [20.6, 26.0, 25.0], "LDA": [19.5, 24.4, 23.7]}, "mean_optical_permittivity": {"r²SCAN+rVV10": 4.81, "r²SCAN": 4.78, "PBEsol": 5.23, "LDA": 5.23}, "e33_C_per_m2": {"r²SCAN+rVV10": -1.37, "r²SCAN": -1.21, "PBEsol": -1.31, "LDA": -1.52}, "e31_C_per_m2": {"r²SCAN+rVV10": -1.35, "r²SCAN": -1.59, "PBEsol": -1.32, "LDA": -1.02}, "e32_C_per_m2": {"r²SCAN+rVV10": -1.54, "r²SCAN": -1.52, "PBEsol": -1.48, "LDA": -1.49}, "e15_C_per_m2": {"r²SCAN+rVV10": -0.19, "r²SCAN": -0.24, "PBEsol": -0.2, "LDA": -0.13}, "e24_C_per_m2": {"r²SCAN+rVV10": 0.68, "r²SCAN": 0.67, "PBEsol": 0.71, "LDA": 0.74}, "d33f_pm_per_V": {"r²SCAN+rVV10": -3.67, "r²SCAN": -3.24, "PBEsol": -3.67, "LDA": -4.14}, "C11_C22_C33_GPa": {"r²SCAN+rVV10": [366, 385, 376], "r²SCAN": [346, 384, 377], "PBEsol": [352, 369, 359], "LDA": [385, 385, 371]}, "C23_C13_C12_GPa": {"r²SCAN+rVV10": [124, 108, 142], "r²SCAN": [124, 100, 133], "PBEsol": [121, 107, 138], "LDA": [128, 122, 156]}, "C44_C55_C66_GPa": {"r²SCAN+rVV10": [87, 81, 117], "r²SCAN": [85, 76, 113], "PBEsol": [80, 76, 111], "LDA": [85, 83, 119]}, "gap_eV": {"r²SCAN+rVV10": 4.26, "r²SCAN": 4.32, "PBEsol": 3.84, "LDA": 3.8, "HSE06": 5.44}, "lattice_constants_A": {"r²SCAN+rVV10": [5.244, 5.038, 5.081], "r²SCAN": [5.261, 5.049, 5.096], "PBEsol": [5.237, 5.033, 5.073], "LDA": [5.191, 4.995, 5.031]}, "what_explains_them_in_r²SCAN+rVV10": {"angles_deg": [89.9, 90.2, 90.0], "volume_per_cation_site_A3": 33.56, "density_g_per_cm3": 7.97, "by_element": {"Be": {"coordination": 3.0, "bond_A": 1.563, "bader_charge_e": 1.76, "mean_born_charge_e": 1.96, "shift_against_O_pm_per_MV_per_cm": 0.49, "shift_against_O_pm_per_percent_of_strain": -3.56}, "Hf": {"coordination": 6.7, "bond_A": 2.127, "bader_charge_e": 2.73, "mean_born_charge_e": 5.22, "shift_against_O_pm_per_MV_per_cm": 0.77, "shift_against_O_pm_per_percent_of_strain": -0.95}, "Zr": {"coordination": 6.6, "bond_A": 2.142, "bader_charge_e": 2.69, "mean_born_charge_e": 5.3, "shift_against_O_pm_per_MV_per_cm": 0.84, "shift_against_O_pm_per_percent_of_strain": -1.03}, "O": {"coordination": 3.2, "bond_A": 2.105, "bader_charge_e": -1.36, "mean_born_charge_e": -2.62}}, "mean_stress_in_the_plane_GPa": 0.0, "anions'_mean_polar_shift_A": 0.235, "vacancies'_and_guest_anions'_sites": [{"what": "anion vacancy", "bonded_sites": ["Be", "Hf", "Zr"], "nearest_dopant_A": 2.0}], "effective_polar_frequency_per_cm": 309, "ions'_part_of_the_permittivity_33": {"linear": 19.4, "between fields of ±1 MV/cm": 19.4}, "with_the_ions_clamped": {"e33_C_per_m2": 0.59, "C33_GPa": 431}, "ions'_part_of_e33_C_per_m2": {"linear": -1.95, "between strains of ±0.5%": -1.95}}}, "tetragonal (P4₂/nmc)": {"orientation": "It has its fourfold axis in the film's plane.", "mean_static_permittivity": {"r²SCAN+rVV10": 33.2, "r²SCAN": 33.9, "PBEsol": 34.6, "LDA": 33.8}, "static_permittivity_normal_to_the_film": {"r²SCAN+rVV10": 38.4, "r²SCAN": 39.5, "PBEsol": 39.7, "LDA": 38.4}, "static_permittivity's_principal_values": {"r²SCAN+rVV10": [19.2, 37.4, 42.9], "r²SCAN": [19.4, 39.1, 43.0], "PBEsol": [20.5, 39.2, 44.1], "LDA": [20.0, 37.1, 44.3]}, "mean_optical_permittivity": {"r²SCAN+rVV10": 4.82, "r²SCAN": 4.79, "PBEsol": 5.23, "LDA": 5.25}, "gap_eV": {"r²SCAN+rVV10": 4.52, "r²SCAN": 4.53, "PBEsol": 4.02, "LDA": 4.03, "HSE06": 5.69}, "lattice_constants_A": {"r²SCAN+rVV10": [5.244, 5.038, 5.067], "r²SCAN": [5.261, 5.049, 5.079], "PBEsol": [5.237, 5.033, 5.061], "LDA": [5.191, 4.995, 5.018]}, "share_of_Hf_and_Zr_with_eight_bonds_of_those_that_vacancies_allow": {"r²SCAN+rVV10": 0.52, "r²SCAN": 0.48, "PBEsol": 0.48, "LDA": 0.59}, "what_explains_them_in_r²SCAN+rVV10": {"angles_deg": [88.7, 89.4, 90.0], "volume_per_cation_site_A3": 33.46, "density_g_per_cm3": 7.993, "by_element": {"Be": {"coordination": 3.9, "bond_A": 1.663, "bader_charge_e": 1.77, "mean_born_charge_e": 2.02, "shift_against_O_pm_per_MV_per_cm": 0.76}, "Hf": {"coordination": 6.4, "bond_A": 2.122, "bader_charge_e": 2.73, "mean_born_charge_e": 5.22, "shift_against_O_pm_per_MV_per_cm": 1.34}, "Zr": {"coordination": 6.4, "bond_A": 2.141, "bader_charge_e": 2.69, "mean_born_charge_e": 5.32, "shift_against_O_pm_per_MV_per_cm": 1.46}, "O": {"coordination": 3.1, "bond_A": 2.107, "bader_charge_e": -1.36, "mean_born_charge_e": -2.63}}, "mean_stress_in_the_plane_GPa": 0.4, "anions'_mean_tetragonal_shift_along_a_b_c_A": [0.3, 0.03, 0.02], "vacancies'_and_guest_anions'_sites": [{"what": "anion vacancy", "bonded_sites": ["Be", "Hf", "Hf", "Zr"], "nearest_dopant_A": 2.1}], "effective_polar_frequency_per_cm": 244, "ions'_part_of_the_permittivity_33": {"linear": 33.5, "between fields of ±1 MV/cm": 33.7}}}, "monoclinic (P2₁/c)": {"orientation": "It has its long axis (when stress-free) along the film's normal and its twofold axis in the film's plane.", "mean_static_permittivity": {"r²SCAN+rVV10": 18.3, "r²SCAN": 18.6, "PBEsol": 19.1, "LDA": 18.2}, "static_permittivity_normal_to_the_film": {"r²SCAN+rVV10": 15.4, "r²SCAN": 15.7, "PBEsol": 16.0, "LDA": 15.2}, "static_permittivity's_principal_values": {"r²SCAN+rVV10": [15.1, 19.7, 19.9], "r²SCAN": [15.4, 20.1, 20.3], "PBEsol": [15.7, 20.7, 20.9], "LDA": [15.0, 19.5, 20.0]}, "mean_optical_permittivity": {"r²SCAN+rVV10": 4.69, "r²SCAN": 4.65, "PBEsol": 5.07, "LDA": 5.09}, "gap_eV": {"r²SCAN+rVV10": 4.07, "r²SCAN": 4.15, "PBEsol": 3.68, "LDA": 3.61, "HSE06": 5.23}, "lattice_constants_A": {"r²SCAN+rVV10": [5.244, 5.038, 5.266], "r²SCAN": [5.261, 5.049, 5.295], "PBEsol": [5.237, 5.033, 5.274], "LDA": [5.191, 4.995, 5.224]}, "what_explains_them_in_r²SCAN+rVV10": {"angles_deg": [98.5, 90.1, 90.0], "volume_per_cation_site_A3": 34.4, "density_g_per_cm3": 7.776, "by_element": {"Be": {"coordination": 3.0, "bond_A": 1.569, "bader_charge_e": 1.76, "mean_born_charge_e": 2.02, "shift_against_O_pm_per_MV_per_cm": 0.37}, "Hf": {"coordination": 6.6, "bond_A": 2.123, "bader_charge_e": 2.72, "mean_born_charge_e": 5.16, "shift_against_O_pm_per_MV_per_cm": 0.44}, "Zr": {"coordination": 6.6, "bond_A": 2.136, "bader_charge_e": 2.68, "mean_born_charge_e": 5.22, "shift_against_O_pm_per_MV_per_cm": 0.45}, "O": {"coordination": 3.3, "bond_A": 2.102, "bader_charge_e": -1.36, "mean_born_charge_e": -2.59}}, "mean_stress_in_the_plane_GPa": -0.5, "vacancies'_and_guest_anions'_sites": [{"what": "anion vacancy", "bonded_sites": ["Be", "Hf", "Zr"], "nearest_dopant_A": 2.0}], "effective_polar_frequency_per_cm": 350, "ions'_part_of_the_permittivity_33": {"linear": 10.9, "between fields of ±1 MV/cm": 10.9}}}}, "r²SCAN+rVV10_structure_of_the_polar_phase": {"cell_A": [[10.488, 0.0, 0.0], [0.0, 10.076, 0.0], [-0.035, 0.013, 10.161]], "fractional_positions": {"Be": "0.9780 0.9697 0.9027", "Hf": "0.9827 0.9897 0.5079; 0.0150 0.7625 0.2521; 0.9818 0.4947 0.5036; 0.0169 0.2613 0.7507; 0.7338 0.7599 0.5028; 0.7317 0.2571 0.5029; 0.5167 0.7588 0.7520; 0.5158 0.7607 0.2538; 0.4894 0.4947 0.0030; 0.4835 0.4928 0.5005; 0.5184 0.2612 0.7522; 0.2617 0.9882 0.2548; 0.2304 0.7617 0.0065; 0.2334 0.7603 0.5034; 0.2516 0.2633 0.9918", "Zr": "0.0147 0.7533 0.7525; 0.9852 0.4863 0.0040; 0.0084 0.2621 0.2685; 0.7621 0.9926 0.7521; 0.7730 0.9899 0.2469; 0.7370 0.7613 0.0068; 0.7650 0.4909 0.7549; 0.7644 0.4950 0.2515; 0.7386 0.2525 0.0068; 0.4820 0.9906 0.0043; 0.4841 0.9908 0.5022; 0.5161 0.2575 0.2536; 0.2631 0.9917 0.7556; 0.2668 0.4973 0.7501; 0.2638 0.4940 0.2485; 0.2350 0.2578 0.5018", "O": "0.8696 0.8620 0.8794; 0.8818 0.8544 0.6297; 0.8691 0.8568 0.3835; 0.8695 0.8340 0.1387; 0.9352 0.5860 0.8242; 0.8176 0.5918 0.5733; 0.9331 0.5900 0.3237; 0.8141 0.5815 0.0652; 0.8703 0.3491 0.8778; 0.8838 0.3564 0.6275; 0.8638 0.3570 0.3811; 0.8880 0.3536 0.1314; 0.9375 0.0876 0.8151; 0.8154 0.0904 0.5734; 0.9342 0.0905 0.3308; 0.8251 0.0961 0.0822; 0.6134 0.8946 0.8779; 0.6329 0.8933 0.6274; 0.6156 0.8922 0.3784; 0.6292 0.8975 0.1277; 0.6862 0.6633 0.8193; 0.5664 0.6594 0.5728; 0.6823 0.6602 0.3250; 0.5687 0.6598 0.0773; 0.6175 0.3967 0.8771; 0.6338 0.3939 0.6268; 0.6148 0.3945 0.3786; 0.6356 0.3922 0.1277; 0.6830 0.1605 0.8236; 0.5661 0.1591 0.5760; 0.6821 0.1587 0.3259; 0.5637 0.1594 0.0724; 0.3623 0.8569 0.8788; 0.3831 0.8558 0.6289; 0.3655 0.8534 0.3780; 0.3836 0.8556 0.1282; 0.4357 0.5932 0.8241; 0.3182 0.5920 0.5723; 0.4322 0.5898 0.3204; 0.3164 0.5891 0.0696; 0.3726 0.3603 0.8730; 0.3856 0.3566 0.6254; 0.3633 0.3576 0.3741; 0.3884 0.3582 0.1226; 0.4290 0.0970 0.8269; 0.3152 0.0901 0.5745; 0.4303 0.0897 0.3231; 0.3024 0.0907 0.0744; 0.1083 0.8974 0.8822; 0.1325 0.8937 0.6304; 0.1160 0.8953 0.3833; 0.1400 0.8809 0.1389; 0.1838 0.6633 0.8246; 0.0688 0.6585 0.5749; 0.1835 0.6574 0.3287; 0.0718 0.6463 0.0820; 0.1219 0.3958 0.8770; 0.1338 0.3944 0.6269; 0.1133 0.3970 0.3778; 0.1329 0.3572 0.1237; 0.1796 0.1606 0.8294; 0.0664 0.1609 0.5732; 0.1782 0.1579 0.3205"}}, "notes_on_the_results": {"doubts": ["In every method the tetragonal cell has distorted with the cell's own period, and only 48 to 59% of the Hf and Zr that could have eight bonds keep them. That can halve its permittivity."]}, "run_times": ["one phase's search with PET-MAD, and its r²SCAN+rVV10 relaxations in our DFT code, 6 runs (95 atoms): 716 to 2,629 s each on 8 vCPUs (AMD EPYC).", "one phase's r²SCAN+rVV10 relaxations in our DFT code as a clamped film, with starts and steps from PET-MAD, 3 runs (95 atoms): 139 to 350 s each on 8 vCPUs (Intel Xeon).", "r²SCAN+rVV10 relaxations and responses to fields and strains, for 3 phases, in our DFT code (95 atoms): 3,287 s on 16 vCPUs (AMD EPYC).", "the phases relaxed again in r²SCAN, in our DFT code, with steps from PET-MAD (95 atoms): 193 s on 8 vCPUs (Intel Xeon).", "r²SCAN relaxations and responses to fields and strains, for 3 phases, in our DFT code (95 atoms): 2,289 s on 16 vCPUs (AMD EPYC).", "the phases relaxed again in PBEsol, in our DFT code, with steps from PET-MAD (95 atoms): 188 s on 8 vCPUs (Intel Xeon).", "PBEsol relaxations and responses to fields and strains, for 3 phases, in our DFT code (95 atoms): 1,775 s on 16 vCPUs (AMD EPYC).", "the phases relaxed again in LDA, in our DFT code, with steps from PET-MAD (95 atoms): 198 s on 8 vCPUs (Intel Xeon).", "LDA relaxations and responses to fields and strains, for 3 phases, in our DFT code (95 atoms): 1,535 s on 16 vCPUs (AMD EPYC).", "HSE06 single points in our DFT code, with a search for lower electronic states (95 atoms): 30 s on one H100."]}